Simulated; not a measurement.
{"formula": "Mg4Ag5", "space_group": "P6_3/mcm", "property": "relaxed structure and formation energy", "method": {"name": "r²SCAN", "program": "dft", "known_error": "On alloys and other crystals with few anions or none in our tests, it missed measured formation enthalpies by 0.05 eV per atom and volumes by 1.5% on average. Its competing phases and elements may have used any of our builds. Put on one zero, their energies agreed within 0.13 meV per atom in nine of ten, but about one magnetic run in fifty ended in another state."}, "notes": ["A learned potential took the relaxation's first steps, and DFT finished it. No distortion of lower symmetry was looked for, except any that an order of spins or orbitals brings, so the crystal may be unstable against one.", "The hull is built from a list of measured and predicted phases of these elements, in the same method. Most of those were relaxed by a learned potential and then loosely by DFT, which in a few left the potential's cell as it was.", "In our tests the cohesive energies of 22 transition metals missed by 0.4 eV per atom on average, and a compound carries its elements' errors in proportion.", "The states at the Fermi level are averaged over about 0.1 eV.", "A label such as Mg1 counts that element's sites, in the structure's order.", "The formation energy is relative to hcp Mg and fcc Ag.", "Our list of phases has no other structure of this formula, so none was compared."], "structure": {"cell": {"a": 8.135, "c": 5.702}, "sites": [["Mg", "2b", 0, 0, 0], ["Mg", "6g", 0.3573, 0, 0.25], ["Ag", "4d", "1/3", "2/3", 0], ["Ag", "6g", 0.6875, 0, 0.25]], "relaxed_in": "r²SCAN", "before_relaxation": {"source": "a calculated one from the Alexandria database", "space_group": "P6_3/mcm", "cell": {"a": 8.186, "c": 5.781}, "sites": [["Mg", "2b", 0, 0, 0], ["Mg", "6g", 0.3604, 0, 0.25], ["Ag", "4d", "1/3", "2/3", 0], ["Ag", "6g", 0.6907, 0, 0.25]]}}, "values": {"formation_energy_eV_per_atom": -0.133, "energy_above_hull_meV_per_atom": 60, "cohesive_energy_eV_per_atom": 2.49, "band_gap_eV": 0.0, "states_at_fermi_level_per_eV_per_atom": 0.27, "unenhanced_sommerfeld_coefficient_mJ_per_K2_per_mol_of_atoms": 0.64, "density_g_per_cm3": 6.47, "volume_Å3_per_atom": 18.15, "magnetic_order": "none", "dimensions_of_bonding": 3, "is_polar": false, "nearest_neighbours_Å": {"Mg–Ag": 2.69, "Ag–Ag": 2.85, "Mg–Mg": 2.85}, "neighbours": {"Mg1": "8 Mg (2 at 2.85 and 6 at 3.24 Å) and 6 Ag at 2.91 Å", "Mg2": "9 Ag at 2.69 to 2.98 Å and 2 Mg at 3.24 Å", "Ag1": "8 Ag (2 at 2.85 and 6 at 3.14 Å) and 6 Mg at 2.98 Å", "Ag2": "7 Mg at 2.69 to 2.91 Å and 4 Ag at 3.14 Å"}, "lowest_mixture_of_other_formulas": [{"formula": "MgAg", "space_group": "Pm-3m", "share_of_atoms": 0.778, "formation_energy_eV_per_atom": -0.211, "structure_is_from": "the Materials Project"}, {"formula": "MgAg3", "space_group": "Cmcm", "share_of_atoms": 0.222, "formation_energy_eV_per_atom": -0.13, "structure_is_by_analogy": true}], "energy_above_that_mixture_meV_per_atom": 60}, "notes_on_the_results": {"notes": ["The relaxed crystal is itself among the listed phases, one from Alexandria.", "No lower state came from starting with parallel spins."]}, "run_times": {"relaxation_and_ground_state": ["The learned potential PET-MAD, first guess at the structure, which DFT may not use (18 atoms): 22 s on 4 vCPUs (Intel Xeon).", "r²SCAN single point, 5 runs (18 atoms): from 12 s (150 k-points, light settings) to 51 s (150 k-points, spin-polarised, light settings) on 4 vCPUs (Intel Xeon), summing to 2.3 min.", "r²SCAN relaxation, 2 runs (18 atoms, 4 steps): 14 s (175 k-points) and 15 s (324 k-points) on 16 vCPUs (Intel Xeon).", "r²SCAN single point with band energies (18 atoms, 175 k-points, bands at 78 k-points): 17 s on 16 vCPUs (Intel Xeon).", "Together these used 23 vCPU-minutes."]}}